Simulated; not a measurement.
{"formula": "BaY2O4", "space_group": "Cmcm", "property": "infrared spectrum", "method": {"name": "r²SCAN, from the harmonic vibrations at Γ and the Born charges", "program": "dft", "known_error": "In our tests of r²SCAN on 200 measured infrared and Raman lines of 41 crystals, half of the frequencies were within 1.6% and nine in ten within 7%, soft ones worst, but no intensity was compared with a measurement."}, "notes": ["By symmetry, the optical modes are 6Ag + 4B1g + 2B2g + 6B3g, seen in Raman spectra alone; 7B1u + 7B2u + 4B3u, seen in infrared spectra alone; and 3Au, seen in neither.", "Only a few kinds of bond are examined in naming a mode's motion, so it may also stretch others.", "The lines are at their harmonic, transverse frequencies. Stability away from Γ wasn't calculated. Intensities are areas, averaged over directions and for a mole of the formula as it's written. A relative one has the largest as 100, and is null where symmetry forbids the line. Brackets give the direction of the field that is absorbed. Only the main shares of the kinetic energy are given.", "The remaining notes are on the crystal's structure and ground state.", "The gap in r²SCAN is typically 20 to 30% too narrow, by our tests."], "caution": "Some of these results are doubtful; see the notes after them.", "structure": {"cell": {"a": 3.429, "b": 11.31, "c": 11.411}, "sites": [["Ba", "4c", 0, 0.1124, 0.25], ["Y", "8f", 0, 0.3656, 0.0708], ["O", "4a", 0, 0, 0], ["O", "4c", 0, 0.44, 0.25], ["O", "8f", 0, 0.261, 0.6022]], "relaxed_in": "r²SCAN", "starting_structure": "a calculated one from the Alexandria database"}, "values": {"infrared_active_lines": 18, "strongest_line_cm-1": 212, "its_intensity_km_per_mol": 1692, "total_intensity_km_per_mol": 5977, "highest_polar_longitudinal_frequency_cm-1": 600, "lines": [{"frequency_cm-1": 59, "symmetry": "Au", "relative_intensity": null, "raman_active": false, "kinetic_energy": "Y 87%"}, {"frequency_cm-1": 71, "symmetry": "B1g", "relative_intensity": null, "raman_active": true, "kinetic_energy": "Ba 96%"}, {"frequency_cm-1": 84, "symmetry": "B1u (∥ c)", "relative_intensity": 1, "raman_active": false, "kinetic_energy": "Y 60%, O 27%"}, {"frequency_cm-1": 87, "symmetry": "B3u (∥ a)", "relative_intensity": 0, "raman_active": false, "kinetic_energy": "Ba 59%, Y 38%"}, {"frequency_cm-1": 101, "symmetry": "Ag", "relative_intensity": null, "raman_active": true, "kinetic_energy": "Ba 88%"}, {"frequency_cm-1": 111, "symmetry": "B2g", "relative_intensity": null, "raman_active": true, "kinetic_energy": "Y 98%"}, {"frequency_cm-1": 111, "symmetry": "B1g", "relative_intensity": null, "raman_active": true, "kinetic_energy": "Y 96%"}, {"frequency_cm-1": 119, "symmetry": "B3g", "relative_intensity": null, "raman_active": true, "kinetic_energy": "Ba 97%"}, {"frequency_cm-1": 139, "symmetry": "B1u (∥ c)", "relative_intensity": 5, "raman_active": false, "kinetic_energy": "Ba 47%, Y 37%, O 16%"}, {"frequency_cm-1": 149, "symmetry": "B2u (∥ b)", "relative_intensity": 5, "raman_active": false, "kinetic_energy": "Ba 46%, Y 31%, O 24%"}, {"frequency_cm-1": 158, "symmetry": "B2u (∥ b)", "relative_intensity": 0, "raman_active": false, "kinetic_energy": "Y 69%, O 17%"}, {"frequency_cm-1": 170, "symmetry": "B3g", "relative_intensity": null, "raman_active": true, "kinetic_energy": "Y 92%"}, {"frequency_cm-1": 212, "symmetry": "B3u (∥ a)", "relative_intensity": 100, "raman_active": false, "kinetic_energy": "O 85%", "motion": "stretches Y–O"}, {"frequency_cm-1": 218, "symmetry": "Ag", "relative_intensity": null, "raman_active": true, "kinetic_energy": "Y 98%"}, {"frequency_cm-1": 224, "symmetry": "Au", "relative_intensity": null, "raman_active": false, "kinetic_energy": "O 91%", "motion": "stretches Y–O"}, {"frequency_cm-1": 240, "symmetry": "B1g", "relative_intensity": null, "raman_active": true, "kinetic_energy": "O 97%"}, {"frequency_cm-1": 253, "symmetry": "B3u (∥ a)", "relative_intensity": 2, "raman_active": false, "kinetic_energy": "O 99%"}, {"frequency_cm-1": 253, "symmetry": "B1u (∥ c)", "relative_intensity": 1, "raman_active": false, "kinetic_energy": "O 75%, Y 23%"}, {"frequency_cm-1": 255, "symmetry": "B3g", "relative_intensity": null, "raman_active": true, "kinetic_energy": "Y 92%"}, {"frequency_cm-1": 258, "symmetry": "Ag", "relative_intensity": null, "raman_active": true, "kinetic_energy": "Y 57%, O 31%"}, {"frequency_cm-1": 263, "symmetry": "B2u (∥ b)", "relative_intensity": 13, "raman_active": false, "kinetic_energy": "O 82%"}, {"frequency_cm-1": 271, "symmetry": "B2u (∥ b)", "relative_intensity": 95, "raman_active": false, "kinetic_energy": "O 83%, Y 16%", "motion": "stretches Y–O"}, {"frequency_cm-1": 304, "symmetry": "B1u (∥ c)", "relative_intensity": 11, "raman_active": false, "kinetic_energy": "O 87%", "motion": "stretches Y–O"}, {"frequency_cm-1": 319, "symmetry": "B1u (∥ c)", "relative_intensity": 73, "raman_active": false, "kinetic_energy": "O 80%, Y 20%", "motion": "stretches Y–O"}, {"frequency_cm-1": 332, "symmetry": "Ag", "relative_intensity": null, "raman_active": true, "kinetic_energy": "O 67%, Y 33%"}, {"frequency_cm-1": 345, "symmetry": "Au", "relative_intensity": null, "raman_active": false, "kinetic_energy": "O 96%", "motion": "stretches Y–O"}, {"frequency_cm-1": 347, "symmetry": "B3u (∥ a)", "relative_intensity": 24, "raman_active": false, "kinetic_energy": "O 96%", "motion": "stretches Y–O"}, {"frequency_cm-1": 353, "symmetry": "B2u (∥ b)", "relative_intensity": 1, "raman_active": false, "kinetic_energy": "O 99%", "motion": "stretches Y–O"}, {"frequency_cm-1": 358, "symmetry": "B3g", "relative_intensity": null, "raman_active": true, "kinetic_energy": "O 92%", "motion": "stretches Y–O"}, {"frequency_cm-1": 380, "symmetry": "B2g", "relative_intensity": null, "raman_active": true, "kinetic_energy": "O 98%", "motion": "stretches Y–O"}, {"frequency_cm-1": 382, "symmetry": "B1g", "relative_intensity": null, "raman_active": true, "kinetic_energy": "O 98%", "motion": "stretches Y–O"}, {"frequency_cm-1": 393, "symmetry": "Ag", "relative_intensity": null, "raman_active": true, "kinetic_energy": "O 99%", "motion": "stretches Y–O"}, {"frequency_cm-1": 397, "symmetry": "B3g", "relative_intensity": null, "raman_active": true, "kinetic_energy": "O 99%", "motion": "stretches Y–O"}, {"frequency_cm-1": 404, "symmetry": "B1u (∥ c)", "relative_intensity": 13, "raman_active": false, "kinetic_energy": "O 98%", "motion": "stretches Y–O"}, {"frequency_cm-1": 465, "symmetry": "Ag", "relative_intensity": null, "raman_active": true, "kinetic_energy": "O 98%"}, {"frequency_cm-1": 487, "symmetry": "B2u (∥ b)", "relative_intensity": 0, "raman_active": false, "kinetic_energy": "O 87%"}, {"frequency_cm-1": 528, "symmetry": "B2u (∥ b)", "relative_intensity": 0, "raman_active": false, "kinetic_energy": "O 91%", "motion": "stretches Y–O"}, {"frequency_cm-1": 547, "symmetry": "B1u (∥ c)", "relative_intensity": 5, "raman_active": false, "kinetic_energy": "O 100%", "motion": "stretches Y–O"}, {"frequency_cm-1": 583, "symmetry": "B3g", "relative_intensity": null, "raman_active": true, "kinetic_energy": "O 94%", "motion": "stretches Y–O"}]}, "ground_state": {"method": "r²SCAN", "program": "dft", "energy_above_hull_meV_per_atom": 44, "magnetic_order": "none"}, "notes_on_the_results": {"notes": ["The second strongest line, at 271 cm⁻¹, is 95% as strong as the strongest, so a small error could make them change places.", "The Born charges, as means over directions and each element's atoms, are 2.69 for Ba, 3.76 for Y and −2.55 for O. A line's dipole needn't follow from the mean Born charges, since their principal values run from −3.26 to −1.77 for O.", "The remaining notes are on the crystal's structure and ground state.", "The crystal lies 44 meV per atom above another structure of this formula, one from the Materials Project in space group Pnma."]}, "run_times": {"this_property": ["r²SCAN DFPT Γ-point phonons, permittivity and Born charges with their ground state (14 atoms, 48 k-points, further k-points of its own for the field's response): 17 s on 16 vCPUs (AMD EPYC)."]}}